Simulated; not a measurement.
{"formula": "ScNbNi2Sn2", "space_group": "R3m", "property": "infrared spectrum", "method": {"name": "r²SCAN, from the harmonic vibrations at Γ and the Born charges", "program": "dft", "known_error": "In our tests of r²SCAN on 200 measured infrared and Raman lines of 41 crystals, half of the frequencies were within 1.6% and nine in ten within 7%, soft ones worst, but no intensity was compared with a measurement."}, "notes": ["By symmetry, the optical modes are 5A1 + 5E, seen in both Raman and infrared spectra.", "The lines are at their harmonic, transverse frequencies. Stability away from Γ wasn't calculated. Intensities are areas, averaged over directions and for a mole of the formula as it's written. A relative one has the largest as 100. Brackets give the direction of the field that is absorbed. Only the main shares of the kinetic energy are given.", "The values leave out spin–orbit coupling.", "The remaining notes are on the crystal's structure and ground state.", "In an intermetallic compound, boride, carbide or silicide of a transition metal, the gap in r²SCAN can be too wide as well as too narrow."], "structure": {"cell": {"a": 4.255, "c": 20.932}, "sites": [["Sc", "3a", 0, 0, 0], ["Nb", "3a", 0, 0, 0.4976], ["Ni", "3a", 0, 0, 0.3787], ["Ni", "3a", 0, 0, 0.8703], ["Sn", "3a", 0, 0, 0.2492], ["Sn", "3a", 0, 0, 0.7491]], "relaxed_in": "r²SCAN", "starting_structure": "a calculated one from the Materials Project"}, "values": {"infrared_active_lines": 10, "strongest_line_cm-1": 250, "its_intensity_km_per_mol": 834, "total_intensity_km_per_mol": 2121, "highest_polar_longitudinal_frequency_cm-1": 280, "lines": [{"frequency_cm-1": 121, "symmetry": "E (⊥ c)", "relative_intensity": 0, "raman_active": true, "kinetic_energy": "Sn 63%, Ni 30%"}, {"frequency_cm-1": 158, "symmetry": "A1 (∥ c)", "relative_intensity": 2, "raman_active": true, "kinetic_energy": "Sn 96%"}, {"frequency_cm-1": 172, "symmetry": "E (⊥ c)", "relative_intensity": 0, "raman_active": true, "kinetic_energy": "Nb 51%, Sn 34%"}, {"frequency_cm-1": 192, "symmetry": "A1 (∥ c)", "relative_intensity": 11, "raman_active": true, "kinetic_energy": "Ni 41%, Sn 39%, Nb 20%"}, {"frequency_cm-1": 221, "symmetry": "E (⊥ c)", "relative_intensity": 14, "raman_active": true, "kinetic_energy": "Sn 42%, Ni 32%, Sc 26%"}, {"frequency_cm-1": 226, "symmetry": "A1 (∥ c)", "relative_intensity": 0, "raman_active": true, "kinetic_energy": "Ni 43%, Nb 42%"}, {"frequency_cm-1": 228, "symmetry": "E (⊥ c)", "relative_intensity": 56, "raman_active": true, "kinetic_energy": "Ni 64%, Nb 24%"}, {"frequency_cm-1": 244, "symmetry": "A1 (∥ c)", "relative_intensity": 49, "raman_active": true, "kinetic_energy": "Sc 76%, Ni 16%"}, {"frequency_cm-1": 250, "symmetry": "E (⊥ c)", "relative_intensity": 100, "raman_active": true, "kinetic_energy": "Sc 54%, Ni 43%"}, {"frequency_cm-1": 262, "symmetry": "A1 (∥ c)", "relative_intensity": 22, "raman_active": true, "kinetic_energy": "Ni 73%, Nb 17%"}]}, "ground_state": {"method": "r²SCAN", "program": "dft", "energy_above_hull_meV_per_atom": 0, "magnetic_order": "none"}, "notes_on_the_results": {"notes": ["The Born charges, as means over directions and each element's atoms, are 2.70 for Sc, 2.35 for Nb, −3.70 for Ni and 1.17 for Sn. A line's dipole needn't follow from the mean Born charges, since their principal values run from 2.35 to 3.38 for Sc, from 1.24 to 2.91 for Nb and from 0.60 to 1.81 for Sn."]}, "run_times": {"this_property": ["r²SCAN DFPT Γ-point phonons, permittivity and Born charges with their ground state (6 atoms, 242 k-points, further k-points of its own for the field's response): 30 s on 16 vCPUs (AMD EPYC)."]}}